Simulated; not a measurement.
{"formula": "Cu14AuSn", "space_group": "Amm2", "property": "plasma frequency and Fermi velocity", "method": {"name": "r²SCAN", "program": "The DFT code and BoltzTraP2 26.3.1", "known_error": "In our tests on 28 metals, its plasma frequencies missed the measured ones by 13% in the median and were mostly too high, most of all in the magnets Fe and FeSn, at 1.7 and 2.6 times the measured."}, "notes": ["BoltzTraP2 interpolated the bands from 8800 irreducible k-points. The sums over the Fermi surface are at 300 K, without spin–orbit coupling. The plasma frequency is Drude's, unscreened. All electrons are taken to have one mean free path λ, which isn't calculated. Correlations that make electrons heavier are left out."], "structure": {"cell": {"a": 8.478, "b": 5.317, "c": 8.937}, "sites": [["Cu", "2a", 0, 0, 0], ["Cu", "2a", 0, 0, 0.4995], ["Cu", "4c", 0.24, 0, 0.1666], ["Cu", "4c", 0.2411, 0, 0.6671], ["Cu", "4d", 0, 0.2502, 0.2474], ["Cu", "4e", 0.5, 0.249, 0.0918], ["Cu", "8f", 0.2341, 0.2488, 0.9222], ["Au", "2b", 0.5, 0, 0.8424], ["Sn", "2b", 0.5, 0, 0.3422]], "relaxed_in": "r²SCAN", "starting_structure": "a calculated one from the Alexandria database"}, "values": {"plasma_frequency_eV": 6.55, "rms_fermi_velocity_1e5_m_per_s": 8.14, "resistivity_times_mean_free_path_1e-16_ohm_m2": 9.97, "lowest_plasma_frequency_eV": 6.42, "highest_plasma_frequency_eV": 6.62, "resistivity_times_mean_free_path_along_best_axis_1e-16_ohm_m2": 9.77, "resistivity_times_mean_free_path_along_worst_axis_1e-16_ohm_m2": 10.2}, "ground_state": {"method": "r²SCAN", "program": "dft", "energy_above_hull_meV_per_atom": 66, "magnetic_order": "none"}, "notes_on_the_results": {"notes": ["The plasma frequency is 6.62 eV along a, 6.61 along b and 6.42 along c, with a root mean square of 6.55. On their own k-mesh, these sums have 0.31 states per eV and atom at the Fermi level.", "The resistivity times λ is 9.77 × 10⁻¹⁶ Ω m² along a, 9.94 along b and 10.2 along c, with a harmonic mean of 9.97."]}, "run_times": {"this_property": ["r²SCAN single point with band energies, 35 runs (16 atoms, 256 k-points): from 30 s (bands at 78 k-points) to 4.7 min (bands at 518 k-points) on 16 vCPUs (Intel Xeon), summing to 69 min.", "BoltzTraP2, band interpolation and Boltzmann transport, 4 runs (16 atoms, 7 bands): from 7 s (78 irreducible k-points) to 21 s (1,265 irreducible k-points) on 4 vCPUs (AMD EPYC), summing to 60 s.", "BoltzTraP2, band interpolation and Boltzmann transport, 2 runs (16 atoms, 7 bands): 60 s (3,300 irreducible k-points) and 4.8 min (8,800 irreducible k-points) on 32 vCPUs (AMD EPYC).", "Together these used 22 vCPU-hours."]}}